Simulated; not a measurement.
{"formula": "KNaZnP2O7", "space_group": "P2_1/c", "property": "lattice thermal conductivity", "of": {"temperature_K": 300}, "method": {"name": "the phonons' Boltzmann equation with three-phonon, four-phonon and isotope scattering, and wave-like tunnelling between branches, on forces from r²SCAN", "program": "The DFT code, phono3py 4.13 and FourPhonon 1.3, with our own scripts for the force constants", "known_error": "In our test of r²SCAN near 300 K on 7 crystals with such strongly damped phonons, it was typically a factor of 1.4 from the measured value, and mostly too low."}, "notes": ["The crystal is taken as perfectly ordered, and any mixing of its elements on one kind of site, as in a solid solution, would usually lower the conductivity, and greatly if their masses differ widely.", "The conductivity is a mean over directions, for the perfect lattice as it is at 0 K, whether or not that survives to this temperature.", "The force constants were fitted to the forces in 70 randomly displaced supercells, with Born charges found by perturbation theory with r²SCAN.", "The strongest bonds set the cubic forces' share, which says little of a loosely held atom.", "The carriers' medians are weighted by the heat that each mode carries, and that of the free path needn't be the product of the other two. These medians follow whichever modes still carry the heat, so more scattering can raise them.", "Branches are counted from the lowest at each wavevector.", "The phonons' mesh has 105 wavevectors, and a listed mode's share of the heat is that of all its equivalent wavevectors together. The modes nearest Γ also stand for the longer waves that the mesh misses, so their shares, and those of the lowest frequencies, depend on the mesh. The four-phonon rates are sampled at random, so the lifetime and share of a mode that is scattered mostly that way can be far off.", "Tunnelling between branches is in the conductivity, and is left out of the shares of the heat and of the medians.", "An element's sites are numbered in the order in which the structure lists them.", "Wavevectors q are in the reciprocal axes of the conventional cell.", "The remaining notes are on the crystal's structure and ground state.", "The gap in r²SCAN is typically 20 to 30% too narrow, by our tests."], "caution": "Some of these results are doubtful; see the notes after them.", "structure": {"cell": {"a": 7.431, "b": 7.278, "c": 14.47, "beta": 120.21}, "sites": [["K", "4e", 0.0056, 0.206, 0.1018], ["Na", "4e", 0.486, 0.5247, 0.6125], ["Zn", "4e", 0.4489, 0.0198, 0.6205], ["P", "4e", 0.2254, 0.2137, 0.3993], ["P", "4e", 0.2286, 0.7179, 0.2046], ["O", "4e", 0.0089, 0.7052, 0.2028], ["O", "4e", 0.2122, 0.642, 0.6246], ["O", "4e", 0.2398, 0.0541, 0.4714], ["O", "4e", 0.2636, 0.0986, 0.9487], ["O", "4e", 0.2745, 0.5213, 0.1839], ["O", "4e", 0.3585, 0.1817, 0.3471], ["O", "4e", 0.3815, 0.7366, 0.822]], "relaxed_in": "r²SCAN", "starting_structure": "a calculated one from the Materials Project"}, "values": {"conductivity_W_per_m_K": 0.91, "conductivity_by_axis_W_per_m_K": {"a": 1.0, "b": 0.86, "c": 0.72}, "principal_conductivities_W_per_m_K": [0.72, 0.86, 1.1], "isotopically_pure_conductivity_W_per_m_K": 0.91, "conductivity_in_100_nm_grains_W_per_m_K": 0.85, "conductivity_by_axis_within_one_100_nm_grain_W_per_m_K": {"a": 1.0, "b": 0.76, "c": 0.68}, "frequency_below_which_heat_is_carried_in_100_nm_grains_cm-1": {"50%": 50, "90%": 220}, "percent_of_heat_by_the_lowest_three_branches_in_100_nm_grains": 52, "lattice_thermal_diffusivity_mm2_per_s": 0.44, "isochoric_heat_capacity_MJ_per_m3_K": 2.04, "heat_carriers": {"median_free_path_nm": 6.2, "median_speed_km_per_s": 2.4, "median_lifetime_ps": 2.6, "percent_of_heat_capacity_that_carries_half_the_heat": 0.65}, "frequency_below_which_heat_is_carried_cm-1": {"50%": 45, "90%": 202}, "percent_of_heat_by_frequency_cm-1": {"0 to 100": 80, "100 to 200": 10, "200 to 300": 4, "300 to 400": 1, "400 to 500": 0, "500 to 600": 1, "over 600": 4}, "percent_of_heat_by_branch": {"1": 24, "2": 20, "3": 12, "4": 7, "5": 7, "6": 2, "7 to 144": 28}, "modes_that_carry_the_most_heat": [{"branch": 1, "at": "q = (0, 1/7, 0)", "equivalent_wavevectors": 2, "frequency_cm-1": 18, "speed_km_per_s": 2.8, "lifetime_ps": 34, "percent_of_heat": 7.9}, {"branch": 3, "at": "q = (1/5, 0, −1/3)", "equivalent_wavevectors": 2, "frequency_cm-1": 45, "speed_km_per_s": 4.5, "lifetime_ps": 3.5, "percent_of_heat": 3.5}, {"branch": 2, "at": "q = (0, 0, 1/3)", "equivalent_wavevectors": 2, "frequency_cm-1": 24, "speed_km_per_s": 2.6, "lifetime_ps": 9.3, "percent_of_heat": 3.2}, {"branch": 3, "at": "q = (0, 1/7, 0)", "equivalent_wavevectors": 2, "frequency_cm-1": 30, "speed_km_per_s": 4.5, "lifetime_ps": 4.7, "percent_of_heat": 2.9}, {"branch": 2, "at": "q = (1/5, 1/7, −1/3)", "equivalent_wavevectors": 4, "frequency_cm-1": 32, "speed_km_per_s": 2.5, "lifetime_ps": 6.1, "percent_of_heat": 2.9}, {"branch": 5, "at": "q = (0, 1/7, 1/3)", "equivalent_wavevectors": 4, "frequency_cm-1": 52, "speed_km_per_s": 3.6, "lifetime_ps": 2.8, "percent_of_heat": 2.8}, {"branch": 2, "at": "q = (1/5, 1/7, 0)", "equivalent_wavevectors": 4, "frequency_cm-1": 35, "speed_km_per_s": 2.8, "lifetime_ps": 4.4, "percent_of_heat": 2.7}, {"branch": 1, "at": "q = (0, 0, 1/3)", "equivalent_wavevectors": 2, "frequency_cm-1": 19, "speed_km_per_s": 2.4, "lifetime_ps": 9.4, "percent_of_heat": 2.7}], "heat_capacity_weighted_anharmonic_linewidth_percent_of_frequency": 5.1, "cubic_forces_at_classical_thermal_displacements_percent_of_harmonic": 15, "four_phonon_percent_of_heat_carrying_phonons_scattering": 27, "tunnelling_percent_of_conductivity": 45}, "ground_state": {"method": "r²SCAN", "program": "dft", "energy_above_hull_meV_per_atom": 0, "magnetic_order": "none"}, "notes_on_the_results": {"notes": ["The direction of the lowest principal value lies along c.", "The conductivity would be 24% higher without four-phonon scattering, and unchanged in the relaxation-time approximation.", "Our own correction for the longest sound waves, which phono3py's mesh samples poorly, gives 10% of the conductivity.", "The grains' walls are taken to scatter every phonon. The conductivity in grains includes 0.41 W/(m K) of tunnelling, which was calculated again with the walls' scattering added to the modes' widths. The values by axis within one grain include tunnelling.", "Tunnelling isn't calculated again for the mean values without four-phonon scattering and with one isotope of each element, but is held at 0.41 W/(m K).", "By the fitted force constants, the lowest optical mode at Γ is 53 cm⁻¹, moving the atoms mostly along a, with 47% of its kinetic energy on K, 25% on O, 13% on P and 12% on Zn; and the lowest mode of the waves that double the cell, at q = (0, 0, 1/2), is 29 cm⁻¹, moving the atoms mostly along a, with 36% of its kinetic energy on O, 20% on P (10% on P1), 19% on K and 19% on Zn. Under 40 cm⁻¹ the fit can be off by tens of cm⁻¹, and can hide a weak instability. A mode can be low because its atoms are heavy, so these shares needn't show which atom is held most loosely.", "At 300 K its phonons are strongly damped. Heat then also shifts their frequencies, which is left out, and can change the value by a third or more.", "A separate calculation of its harmonic spectrum, by frozen waves, found no imaginary mode at its own wavevectors."]}, "run_times": {"this_property": ["Drawing of randomly displaced supercells: 9 s on 4 vCPUs (AMD EPYC).", "r²SCAN single point, 74 runs: from 8 s (144 atoms, 2 k-points) to 1.7 min (240 atoms, 6 k-points) on 16 vCPUs, summing to 41 min.", "r²SCAN DFPT permittivity and Born charges with their ground state (48 atoms, 18 k-points, further k-points of its own for the field's response): 30 s on 16 vCPUs (AMD EPYC).", "phono3py and FourPhonon, phonon Boltzmann transport with three-phonon scattering and randomly sampled four-phonon processes, after a fit of force constants to given forces (48 atoms, 105 three-phonon q-points): 24 min on 16 vCPUs (AMD EPYC).", "Together these used 17 vCPU-hours."]}}